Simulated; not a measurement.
{"formula": "CaPdZnGa2", "space_group": "I-4m2", "property": "orbital make-up of the electronic states", "method": {"name": "r²SCAN, with Löwdin's projections of the states", "program": "our DFT code", "known_error": "In our tests on 61 crystals, our DFT code and VASP agreed within 0.05 eV on a centre and 1 point on a share nine times in ten, but another choice of orbitals often changes a share by 10 to 60% of itself, and typically moves a centre by 0.1 eV, or by 0.3 for an early metal's d and 0.7 for a metal's p."}, "notes": ["Our DFT code projects the states on free atoms' orbitals, made orthogonal by Löwdin's method, and our own script averages over energy, so counts and shares are approximate.", "A shell's centre is the mean energy of the middle 80% of its filled states, over all its element's atoms, and its marks are the means around their 10% and 90% points. Its count includes its share of the bonds, so a formally empty shell has one too.", "In our tests against measurement (in arXiv:1505.05245 and arXiv:2007.11150), r²SCAN put the d states of Zn and Cd 1.6 to 3.2 eV too high.", "Energies are from the Fermi level, and states are counted down to −12 eV, or −17 for Zn 3d, Ga 4s and Ga 4p. A shell may have gaps between its marks, so its centre is a mean and needn't be a level. Weight in a distant band can pull a mark far out, and the centre too.", "Densities of states are of both spins, and are converged to about 5%, except beside narrow peaks and in dips. Those at the Fermi level are averaged over about 0.1 eV, so beside a steep edge they take in its tail.", "The rest of the states lies in shells that aren't named, such as most elements' outer s, or in no orbital, as between the atoms. Most metals' empty p shells aren't projected on, so their neighbours' counts and shares take in part of that weight.", "The empty d shell of Ca is projected on for the shares, and not for the counts.", "The d shell of Ca is wide enough to take in part of the neighbours' states, so its weight at the Fermi level can be too high."], "values": {"filled_shells": {"Pd 4d": {"electrons_per_atom": 9.4, "centre_eV": -3.29, "lower_mark_eV": -4.5, "upper_mark_eV": -1.8}, "Zn 3d": {"electrons_per_atom": 9.9, "centre_eV": -7.52, "lower_mark_eV": -7.9, "upper_mark_eV": -7.1}, "Ga 4s": {"electrons_per_atom": 1.4, "centre_eV": -6.62, "lower_mark_eV": -8.8, "upper_mark_eV": -1.7}, "Ga 4p": {"electrons_per_atom": 2.8, "centre_eV": -2.65, "lower_mark_eV": -6.5, "upper_mark_eV": -0.4}}, "states_at_the_fermi_level_per_eV_per_atom": 0.44, "mean_states_per_eV_per_atom_in_ranges_from_the_fermi_level": {"−1.5 to 0 eV": 0.49, "−0.3 to 0 eV": 0.48, "0 to 0.3 eV": 0.42, "0 to 1.5 eV": 0.35}, "shares_at_the_fermi_level_percent": {"Ga 4p": 51, "Ca 3d": 20, "Pd 4d": 12, "Ga 4s": 5, "Zn 3d": 1, "the rest": 11}, "states_at_the_fermi_level_per_eV_per_atom_of_its_element": {"Ca 3d": 0.43, "Pd 4d": 0.27, "Zn 3d": 0.016, "Ga 4s": 0.058, "Ga 4p": 0.56}}, "structure": {"cell": {"a": 4.24, "c": 10.481}, "sites": [["Ca", "2a", 0, 0, 0], ["Pd", "2c", 0, 0.5, 0.25], ["Zn", "2d", 0, 0.5, 0.75], ["Ga", "4e", 0, 0, 0.3797]], "relaxed_in": "r²SCAN", "starting_structure": "a calculated one from the Alexandria database"}, "ground_state": {"method": "r²SCAN", "program": "our DFT code", "energy_above_hull_meV_per_atom": 42, "magnetic_order": "none"}, "notes_on_the_results": {"notes": ["Within 1.5 eV of the Fermi level the density of states, per eV and atom and averaged over about 0.1 eV, is highest (0.68) at −1.40 eV. It stays above half of that from −1.68 to +0.83 eV, which reaches beyond those 1.5 eV. Within 1.5 eV of the Fermi level it is lowest (0.29) at +1.15 eV."]}, "run_times": {"this_property": ["Our DFT code, r²SCAN single point with density of states, 2 runs (5 atoms, 9×9×9 k-mesh, 17×17×17 k-mesh for the density of states): 43 to 49 s each on 4 vCPUs (AMD EPYC).", "Of these, the runs added for the analysis of the shells (methods run: r²SCAN) used 2.9 vCPU-minutes.", "Of these, the runs added for the analysis of the Fermi level (methods run: r²SCAN) used 3.3 vCPU-minutes.", "A calculation may also rest on runs that weren't added for it."]}}